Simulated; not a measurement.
{"material": "HfO2 with V on 12.5% of the cation sites and compensating vacancies on 3.12% of the cation sites, stress-free", "wanted": "its permittivity, stiffness and piezoelectric constants", "series": ["Fluorite oxides with 4 V on cation sites and 1 cation vacancy, in a cell of 32 formula units, stress-free: the host changes", "HfO2 with 4 X on cation sites and 1 cation vacancy, in a cell of 32 formula units, stress-free: the element X changes"], "method": "Plane-wave PAW DFT in our DFT code, at 0 K, in a neutral periodic cell of 32 formula units, Hf27V4O64, with a smooth cutoff centred at 570 eV (510 in HSE06). Structures were searched with the learned potential PET-MAD, and relaxed on the forces of r²SCAN+rVV10. The cations are in one fixed quasi-random arrangement. Vacancies and guest anions are on the lowest sites that a search of each stress-free phase found. The search for the tetragonal phase leans against forms in which Hf and Zr lose their eighth bond, so such a form can lie lower. The cell's edges are relaxed and its angles held, but for the monoclinic one. Values in r²SCAN, PBEsol, LDA and HSE06 are each relaxed again in that functional, on its own lattice. Gaps are between the last filled and the first empty level on four k-points that include Γ, after a search for lower electronic states. Optical permittivities and Born charges are by perturbation theory, on k-points that our DFT code refines. The ions' harmonic response, the stiffness and the Berry phases are by finite differences on the k-point (¼, ¼, ¼), and in HSE06 on those four points.", "definitions": "Permittivities are relative and at fixed strain, stiffnesses are at fixed field, and piezoelectric constants are the proper ones. All are those of one domain, with no part from moving walls, hopping defects or a change of phase. Axes 1, 2 and 3 are x, y and z, which lie along or near each cell's a, b and c. In the polar phase a is the long axis, and c points along the polarisation as counted from the fluorite structure. The tetragonal phase has a cell like the fluorite's, and its fourfold axis is that of its largest shift, which is usually a. d33f is along c, with the plane across it clamped. A mean is a third of the trace. The effective polar frequency is that at which one vibration with all the Born charges' strength would give the ions' part of the permittivity. The shifts are means along axis 3, for a field or a strain along it, and linearity is tested only there. Coordinations are Hoppe's effective ones.", "known_errors": ["Mean errors of r²SCAN+rVV10 against measurements at room temperature, with marks that were set beforehand: monoclinic and polar fluorites' static permittivity, 17% on 4 values (mark 25%); bulk yttria-stabilised zirconia's static permittivity, 21% on 4 values (mark 20%) and 44% on 1 change with doping, which misses; doped tetragonal and cubic films' static permittivity, 41% on 6 values (mark 25%), which misses; yttria-stabilised zirconia's optical permittivity, 9% on 1 value (mark 10%).", "For HfO2 and its alloys alone, the sizes were off by these amounts: static permittivity −31 to +145% (8 values).", "For ZrO2 and its alloys alone, the sizes were off by these amounts: static permittivity −11 to +27% (6 values); optical permittivity +9% (1 value).", "Laboratories differ by up to about half on these permittivities. Stiffnesses, piezoelectric constants, strained films and uncompensated vacancies weren't checked against measurements.", "Against denser k-meshes, in one or two doped cells, the semilocal permittivities, stiffnesses and e33 moved by 0.2% at most, and the shears' e by under 2%, but the one k-point splits tetragonal HfO2's two equal principal values by up to 6%.", "In 16 polar cells VASP, along our DFT code's patterns of shifts, differed on average by 2.9% in the ions' part of ε33, 3.7% in e33 and 0.6% in C33.", "In 3 doped hafnias, the standard deviation between two or three quasi-random arrangements was 0 to 2% in the monoclinic phase's mean static permittivity, 1 to 5% in the polar one's, 18 to 39% in the tetragonal one's and 7 to 43% in e33.", "In 5 doped zirconias, the standard deviation between two or three quasi-random arrangements was 0 to 1% in the monoclinic phase's mean static permittivity, 1 to 10% in the polar one's, 2 to 7% in the tetragonal one's and 3 to 32% in e33."], "doubts": ["Some of these results are doubtful; see the notes after them."], "phases": {"polar orthorhombic (Pca2₁)": {"mean_static_permittivity": {"r²SCAN+rVV10": 25.5, "r²SCAN": 26.8, "PBEsol": 27.0, "LDA": 25.7, "HSE06": 26.4}, "static_permittivity_11_22_33": {"r²SCAN+rVV10": [21.9, 26.3, 28.4], "r²SCAN": [22.7, 27.7, 29.8], "PBEsol": [23.0, 28.3, 29.8], "LDA": [21.9, 27.0, 28.3], "HSE06": [20.6, 27.6, 31.1]}, "mean_optical_permittivity": {"r²SCAN+rVV10": 5.04, "r²SCAN": 4.99, "PBEsol": 5.5, "LDA": 5.58, "HSE06": 4.54}, "e33_C_per_m2": {"r²SCAN+rVV10": -1.53, "r²SCAN": -1.66, "PBEsol": -1.52, "LDA": -1.7, "HSE06": -2.19}, "e31_C_per_m2": {"r²SCAN+rVV10": -2.1, "r²SCAN": -2.55, "PBEsol": -2.06, "LDA": -2.15, "HSE06": -3.12}, "e32_C_per_m2": {"r²SCAN+rVV10": -1.42, "r²SCAN": -1.4, "PBEsol": -1.4, "LDA": -1.66, "HSE06": -1.97}, "e15_C_per_m2": {"r²SCAN+rVV10": -0.41, "r²SCAN": -0.51, "PBEsol": -0.36, "LDA": -0.37, "HSE06": -0.49}, "e24_C_per_m2": {"r²SCAN+rVV10": 0.71, "r²SCAN": 0.64, "PBEsol": 0.75, "LDA": 0.76, "HSE06": 0.48}, "d33_pm_per_V": {"r²SCAN+rVV10": -2.7, "r²SCAN": -3.3, "PBEsol": -2.9, "LDA": -2.9, "HSE06": -6.6}, "d31_pm_per_V": {"r²SCAN+rVV10": -6.6, "r²SCAN": -10.3, "PBEsol": -6.8, "LDA": -5.9, "HSE06": -20.9}, "d32_pm_per_V": {"r²SCAN+rVV10": -0.9, "r²SCAN": 0.0, "PBEsol": -1.0, "LDA": -1.7, "HSE06": -1.4}, "d15_pm_per_V": {"r²SCAN+rVV10": -7.4, "r²SCAN": -10.2, "PBEsol": -7.3, "LDA": -7.1, "HSE06": -11.6}, "d24_pm_per_V": {"r²SCAN+rVV10": 9.6, "r²SCAN": 9.0, "PBEsol": 11.2, "LDA": 10.5, "HSE06": 6.2}, "d33f_pm_per_V": {"r²SCAN+rVV10": -4.52, "r²SCAN": -5.07, "PBEsol": -4.81, "LDA": -4.97, "HSE06": -7.53}, "C11_C22_C33_GPa": {"r²SCAN+rVV10": [279, 351, 347], "r²SCAN": [235, 340, 330], "PBEsol": [265, 331, 324], "LDA": [287, 348, 345], "HSE06": [144, 301, 290]}, "C23_C13_C12_GPa": {"r²SCAN+rVV10": [124, 80, 118], "r²SCAN": [116, 59, 101], "PBEsol": [117, 78, 112], "LDA": [122, 87, 119], "HSE06": [82, 7, 49]}, "C44_C55_C66_GPa": {"r²SCAN+rVV10": [74, 57, 93], "r²SCAN": [72, 51, 85], "PBEsol": [69, 52, 87], "LDA": [73, 56, 99], "HSE06": [74, 41, 77]}, "Hill_bulk_and_shear_moduli_GPa": {"r²SCAN+rVV10": [177, 85], "r²SCAN": [157, 80], "PBEsol": [168, 79], "LDA": [180, 86], "HSE06": [103, 73]}, "gap_eV": {"r²SCAN+rVV10": 2.27, "r²SCAN": 2.33, "PBEsol": 2.01, "LDA": 1.96, "HSE06": 3.71}, "lattice_constants_A": {"r²SCAN+rVV10": [5.276, 4.972, 5.045], "r²SCAN": [5.305, 4.984, 5.063], "PBEsol": [5.273, 4.974, 5.044], "LDA": [5.211, 4.934, 4.997], "HSE06": [5.325, 4.987, 5.073]}, "what_explains_them_in_r²SCAN+rVV10": {"volume_per_cation_site_A3": 33.09, "density_g_per_cm3": 9.482, "by_element": {"V": {"coordination": 4.2, "bond_A": 1.794, "bader_charge_e": 2.34, "mean_born_charge_e": 5.24, "shift_against_O_pm_per_MV_per_cm": 0.59, "shift_against_O_pm_per_percent_of_strain": -0.94}, "Hf": {"coordination": 6.4, "bond_A": 2.114, "bader_charge_e": 2.73, "mean_born_charge_e": 5.3, "shift_against_O_pm_per_MV_per_cm": 1.01, "shift_against_O_pm_per_percent_of_strain": -1.1}, "O": {"coordination": 2.9, "bond_A": 2.05, "bader_charge_e": -1.3, "mean_born_charge_e": -2.56}}, "largest_shear_stress_that_the_held_shape_leaves_GPa": 0.6, "anions'_mean_polar_shift_A": 0.212, "vacancies'_and_guest_anions'_sites": [{"what": "cation vacancy", "bonded_sites": ["O", "O", "O", "O", "O", "O", "O"], "nearest_dopant_A": 3.4}], "effective_polar_frequency_per_cm": 288, "ions'_part_of_the_permittivity_33": {"linear": 23.4, "between fields of ±1 MV/cm": 23.4}, "with_the_ions_clamped": {"e33_C_per_m2": 0.53, "C33_GPa": 444}, "ions'_part_of_e33_C_per_m2": {"linear": -2.06, "between strains of ±0.5%": -2.06}}}, "tetragonal (P4₂/nmc)": {"mean_static_permittivity": {"r²SCAN+rVV10": 28.1, "r²SCAN": 29.3, "PBEsol": 30.0, "LDA": 28.4, "HSE06": 28.4}, "static_permittivity's_principal_values": {"r²SCAN+rVV10": [19.8, 28.5, 35.9], "r²SCAN": [20.3, 29.5, 38.1], "PBEsol": [21.2, 30.4, 38.5], "LDA": [20.3, 29.0, 35.9], "HSE06": [20.2, 28.0, 36.9]}, "mean_optical_permittivity": {"r²SCAN+rVV10": 4.96, "r²SCAN": 4.92, "PBEsol": 5.41, "LDA": 5.48, "HSE06": 4.53}, "Hill_bulk_and_shear_moduli_GPa": {"r²SCAN+rVV10": [182, 58]}, "gap_eV": {"r²SCAN+rVV10": 2.28, "r²SCAN": 2.34, "PBEsol": 2.04, "LDA": 1.93, "HSE06": 3.76}, "lattice_constants_A": {"r²SCAN+rVV10": [5.228, 5.036, 5.028], "r²SCAN": [5.254, 5.049, 5.039], "PBEsol": [5.225, 5.036, 5.028], "LDA": [5.161, 4.992, 4.988], "HSE06": [5.258, 5.051, 5.041]}, "share_of_Hf_and_Zr_with_eight_bonds_of_those_that_vacancies_allow": {"r²SCAN+rVV10": 0.37, "r²SCAN": 0.33, "PBEsol": 0.37, "LDA": 0.41, "HSE06": 0.33}, "what_explains_them_in_r²SCAN+rVV10": {"volume_per_cation_site_A3": 33.09, "density_g_per_cm3": 9.482, "by_element": {"V": {"coordination": 4.2, "bond_A": 1.762, "bader_charge_e": 2.33, "mean_born_charge_e": 5.0, "shift_against_O_pm_per_MV_per_cm": 0.62}, "Hf": {"coordination": 6.4, "bond_A": 2.12, "bader_charge_e": 2.73, "mean_born_charge_e": 5.32, "shift_against_O_pm_per_MV_per_cm": 1.18}, "O": {"coordination": 2.8, "bond_A": 2.037, "bader_charge_e": -1.3, "mean_born_charge_e": -2.56}}, "largest_shear_stress_that_the_held_shape_leaves_GPa": 1.5, "anions'_mean_tetragonal_shift_along_a_b_c_A": [0.35, 0.01, 0.05], "vacancies'_and_guest_anions'_sites": [{"what": "cation vacancy", "bonded_sites": ["O", "O", "O", "O", "O", "O", "O", "O"], "nearest_dopant_A": 3.6}], "effective_polar_frequency_per_cm": 269, "ions'_part_of_the_permittivity_33": {"linear": 28.4, "between fields of ±1 MV/cm": 28.6}}}, "monoclinic (P2₁/c)": {"mean_static_permittivity": {"r²SCAN+rVV10": 19.5, "r²SCAN": 20.0, "PBEsol": 20.6, "LDA": 19.7, "HSE06": 19.5}, "static_permittivity's_principal_values": {"r²SCAN+rVV10": [16.1, 20.4, 22.0], "r²SCAN": [16.5, 20.7, 22.7], "PBEsol": [17.0, 21.5, 23.3], "LDA": [16.2, 20.8, 22.1], "HSE06": [16.1, 20.1, 22.4]}, "mean_optical_permittivity": {"r²SCAN+rVV10": 4.86, "r²SCAN": 4.82, "PBEsol": 5.29, "LDA": 5.36, "HSE06": 4.43}, "Hill_bulk_and_shear_moduli_GPa": {"r²SCAN+rVV10": [191, 85]}, "gap_eV": {"r²SCAN+rVV10": 2.33, "r²SCAN": 2.37, "PBEsol": 2.06, "LDA": 2.02, "HSE06": 3.74}, "lattice_constants_A": {"r²SCAN+rVV10": [5.311, 5.06, 5.113], "r²SCAN": [5.334, 5.078, 5.119], "PBEsol": [5.306, 5.061, 5.118], "LDA": [5.247, 5.013, 5.082], "HSE06": [5.341, 5.087, 5.115]}, "what_explains_them_in_r²SCAN+rVV10": {"angles_deg": [90.0, 90.0, 98.2], "volume_per_cation_site_A3": 34.0, "density_g_per_cm3": 9.229, "by_element": {"V": {"coordination": 4.1, "bond_A": 1.776, "bader_charge_e": 2.33, "mean_born_charge_e": 5.08, "shift_against_O_pm_per_MV_per_cm": 0.57}, "Hf": {"coordination": 6.5, "bond_A": 2.115, "bader_charge_e": 2.72, "mean_born_charge_e": 5.24, "shift_against_O_pm_per_MV_per_cm": 0.57}, "O": {"coordination": 2.9, "bond_A": 2.048, "bader_charge_e": -1.29, "mean_born_charge_e": -2.53}}, "vacancies'_and_guest_anions'_sites": [{"what": "cation vacancy", "bonded_sites": ["O", "O", "O", "O", "O", "O", "O"], "nearest_dopant_A": 3.3}], "effective_polar_frequency_per_cm": 336, "ions'_part_of_the_permittivity_33": {"linear": 15.6, "between fields of ±1 MV/cm": 15.6}}}}, "changes": {"from": "HfO2, stress-free", "the polar phase's mean static permittivity": {"r²SCAN+rVV10": 4.6, "r²SCAN": 5.2, "PBEsol": 4.7, "LDA": 4.6, "HSE06": 5.6, "methods_agree_on_the_sign": "yes"}, "the polar phase's e33, in C/m²": {"r²SCAN+rVV10": -0.13, "r²SCAN": -0.39, "PBEsol": -0.18, "LDA": -0.23, "HSE06": -0.89, "methods_agree_on_the_sign": "yes"}, "the polar phase's d33 with its plane clamped, in pm/V": {"r²SCAN+rVV10": -1.1, "r²SCAN": -1.97, "PBEsol": -1.39, "LDA": -1.33, "HSE06": -4.42, "methods_agree_on_the_sign": "yes"}, "the tetragonal phase's mean static permittivity": {"r²SCAN+rVV10": -51.5, "r²SCAN": -92.8, "PBEsol": -55.4, "LDA": -27.8, "HSE06": -52.9, "methods_agree_on_the_sign": "yes"}, "the monoclinic phase's mean static permittivity": {"r²SCAN+rVV10": 2.2, "r²SCAN": 2.4, "PBEsol": 2.4, "LDA": 2.2, "HSE06": 2.5, "methods_agree_on_the_sign": "yes"}}, "r²SCAN+rVV10_structure_of_the_polar_phase": {"cell_A": [[10.552, 0.0, 0.0], [0.0, 9.945, 0.0], [0.0, 0.0, 10.091]], "fractional_positions": {"V": "0.9544 0.0040 0.0001; 0.7877 0.5089 0.7326; 0.4743 0.5055 0.4914; 0.5302 0.2238 0.2288", "Hf": "0.9752 0.9901 0.4950; 0.0188 0.7671 0.7574; 0.0175 0.7654 0.2508; 0.9847 0.4880 0.9956; 0.9925 0.5003 0.4918; 0.0184 0.2551 0.7457; 0.0040 0.2513 0.2519; 0.7641 0.9861 0.7530; 0.7367 0.7675 0.0155; 0.7363 0.7701 0.4901; 0.7674 0.4996 0.2459; 0.7333 0.2685 0.9952; 0.7422 0.2661 0.5129; 0.4859 0.9739 0.9970; 0.4893 0.9959 0.5079; 0.5066 0.7446 0.7428; 0.5217 0.7657 0.2536; 0.4814 0.4851 0.0218; 0.5205 0.2583 0.7568; 0.2651 0.9906 0.7581; 0.2653 0.9877 0.2473; 0.2327 0.7513 0.0042; 0.2337 0.7636 0.5037; 0.2728 0.4926 0.7529; 0.2595 0.4844 0.2581; 0.2339 0.2494 0.9999; 0.2276 0.2482 0.4925", "O": "0.8600 0.8509 0.8746; 0.8816 0.8566 0.6288; 0.8804 0.8390 0.3806; 0.9056 0.8622 0.1065; 0.9341 0.5869 0.8134; 0.8158 0.5906 0.5755; 0.9354 0.5882 0.3151; 0.8200 0.5903 0.0705; 0.8556 0.3636 0.8638; 0.9077 0.3626 0.6146; 0.8535 0.3628 0.3708; 0.8843 0.3471 0.1163; 0.9371 0.0833 0.8254; 0.8191 0.0984 0.5874; 0.9257 0.1035 0.3415; 0.8194 0.0843 0.0402; 0.6131 0.8652 0.8738; 0.6333 0.8908 0.6288; 0.6064 0.8897 0.3869; 0.6292 0.8913 0.1233; 0.6907 0.6231 0.8043; 0.5602 0.6458 0.5665; 0.6857 0.6617 0.3216; 0.5768 0.6481 0.0819; 0.5960 0.3742 0.9038; 0.6821 0.3804 0.6742; 0.6046 0.4267 0.4342; 0.6311 0.3854 0.1485; 0.6787 0.1471 0.8349; 0.5750 0.1651 0.5771; 0.6563 0.2023 0.3263; 0.5706 0.1478 0.0815; 0.3630 0.8505 0.8760; 0.3876 0.8619 0.6279; 0.3652 0.8667 0.3776; 0.3886 0.8480 0.1255; 0.4345 0.5913 0.8435; 0.3219 0.6083 0.5900; 0.4299 0.5958 0.3359; 0.3161 0.5822 0.0853; 0.3586 0.3512 0.8840; 0.4277 0.3946 0.6365; 0.3481 0.3829 0.4076; 0.3929 0.3413 0.1518; 0.4360 0.0867 0.8242; 0.3249 0.1002 0.5787; 0.4349 0.1087 0.3166; 0.3192 0.0820 0.0666; 0.1109 0.8954 0.8898; 0.1372 0.8932 0.6340; 0.1186 0.9011 0.3801; 0.1511 0.8730 0.1397; 0.1794 0.6547 0.8266; 0.0673 0.6619 0.5777; 0.1777 0.6515 0.3362; 0.0692 0.6477 0.0747; 0.1106 0.3881 0.8747; 0.1547 0.3877 0.6254; 0.1039 0.3844 0.3734; 0.1350 0.3782 0.1245; 0.1829 0.1580 0.8238; 0.0709 0.1514 0.5757; 0.1825 0.1595 0.3120; 0.0562 0.1253 0.0699"}}, "notes_on_the_results": {"doubts": ["In every method the tetragonal cell has distorted with the cell's own period, and only 33 to 41% of the Hf and Zr that could have eight bonds keep them. That can halve its permittivity."]}, "run_times": ["one phase's search with PET-MAD, and its r²SCAN+rVV10 relaxations in our DFT code, 6 runs (95 atoms): 459 to 1,355 s each on 8 vCPUs (AMD EPYC).", "r²SCAN+rVV10 relaxations and responses to fields and strains, for 3 phases, in our DFT code (95 atoms): 4,623 s on 16 vCPUs (AMD EPYC).", "the phases relaxed again in r²SCAN, in our DFT code, with steps from PET-MAD (95 atoms): 177 s on 8 vCPUs (AMD EPYC).", "r²SCAN relaxations and responses to fields and strains, for 3 phases, in our DFT code (95 atoms): 2,523 s on 16 vCPUs (AMD EPYC).", "the phases relaxed again in PBEsol, in our DFT code, with steps from PET-MAD (95 atoms): 141 s on 8 vCPUs (AMD EPYC).", "PBEsol relaxations and responses to fields and strains, for 3 phases, in our DFT code (95 atoms): 1,572 s on 16 vCPUs (AMD EPYC).", "the phases relaxed again in LDA, in our DFT code, with steps from PET-MAD (95 atoms): 194 s on 8 vCPUs (AMD EPYC).", "LDA relaxations and responses to fields and strains, for 3 phases, in our DFT code (95 atoms): 1,599 s on 16 vCPUs (AMD EPYC).", "HSE06 relaxations and responses to fields and strains, for 3 phases, in our DFT code (95 atoms): 545 s on one H200."]}